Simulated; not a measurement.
{"formula": "MgZnTeSe", "space_group": "R3m", "property": "point defect", "of": {"defect": "Zn vacancy"}, "method": {"name": "DD-RSH-CAM supercell at one k-point, with the atoms held where r²SCAN+rVV10 left them after a search in PBEsol, and corrected for its size", "program": "VASP 6.6.1, with our DFT code for the band gap and the permittivities, and pydefect 0.10.1 for the correction"}, "notes": ["Charges from +4 to −2 were calculated, in a supercell of 48 atoms whose images lie 11.3 Å apart. There, at one mean-value k-point, away from Γ, VASP relaxed 29 defect structures with PBEsol, and then, with r²SCAN+rVV10, the best at each charge that the defect held. A relaxation stops, often at its first step in the second functional, once it is predicted to gain under 4 meV more in the first or 8 meV in the second, and that gain is counted. One that runs out of steps may have up to 50 meV left. The size correction (after Kumagai and Oba) uses a static permittivity of 8.4.", "VASP then ran DD-RSH-CAM on seven of the defect's structures and on the perfect cell, with the atoms held. Those are the states that were stable in r²SCAN or might become so, and the hybrid hasn't tested any other charge. The valence-band top is the perfect cell's highest level, moved by r²SCAN's step from its k-point to the true top, and the gap of 3.1 eV is DD-RSH-CAM's by our DFT code. These values leave out spin–orbit coupling, which narrows the ground state's gap by 0.25 eV. DD-RSH-CAM's share of exact exchange falls from 100% at short range to 17% at long range, which is the inverse of the crystal's electronic permittivity, and is half way between at 0.4 Å.", "At a charge of 0 or above, the vacancy's holes can bond the anions around it in many ways. So further starting structures brought those anions together, or moved one towards the empty site. The most promising new structures, if any, were also relaxed in r²SCAN+rVV10, and count where it finds them clearly lower. A still lower one isn't ruled out.", "Only the nearest neighbours are listed, so longer bonds may be left out.", "The remaining notes are on the crystal's structure and ground state.", "The gap in r²SCAN+rVV10 is typically 20 to 30% too narrow, by our tests.", "With spin–orbit coupling a gap in r²SCAN+rVV10 is usually too narrow, so it needn't be nearer the real one than the gap without."], "caution": "Some of these results are doubtful; see the notes after them.", "values": {"host_band_gap_eV": 3.12, "stable_charges": [2, 0, -1, -2], "transition_levels": [{"charges": "+2/0", "above_valence_band_eV": 0.57, "below_conduction_band_eV": 2.55}, {"charges": "0/-1", "above_valence_band_eV": 0.68, "below_conduction_band_eV": 2.43}, {"charges": "-1/-2", "above_valence_band_eV": 1.26, "below_conduction_band_eV": 1.86}]}, "structure": {"cell": {"a": 4.263, "c": 20.817}, "sites": [["Mg", "3a", 0, 0, 0], ["Zn", "3a", 0, 0, 0.4881], ["Te", "3a", 0, 0, 0.8654], ["Se", "3a", 0, 0, 0.37]], "relaxed_in": "r²SCAN+rVV10", "starting_structure": "a calculated one, made by putting other elements into a structure from the Materials Project or the Crystallography Open Database and relaxing it with the learned potential PET-OMat"}, "ground_state": {"method": "r²SCAN+rVV10", "program": "our DFT code", "energy_above_hull_meV_per_atom": 38, "magnetic_order": "none"}, "notes_on_the_results": {"notes": ["As the Fermi level rises through the gap, the defect's charge goes from +2 to 0, then −1, then −2. (+2/0) lies 0.57 eV above the valence-band top and 2.55 eV below the conduction-band bottom. It takes more than one electron at once (negative U), and there the charge +1 lies 0.11 eV higher. (0/−1) lies 0.68 eV above the valence-band top and 2.43 eV below the conduction-band bottom. (−1/−2) lies 1.26 eV above the valence-band top and 1.86 eV below the conduction-band bottom.", "Counting from the valence-band top, the study from r²SCAN+rVV10's energies, in HSE06's gap of 2.5 eV, has (0/−1) not settled; (−1/−2) at 1.14 eV. That puts (−1/−2) 1.40 eV below HSE06's conduction-band bottom. That study's energy at a charge of −1 isn't plain r²SCAN's, whose self-interaction tends to spread a carrier. The trapped hole's energy is taken from its orbital, as calculated in the same structure without that carrier.", "At a charge of −2, its nearest Se (at first 2.46 Å away) moves by under 0.05 Å on average, and its 3 nearest Te (at first 2.63 Å away) move about 0.15 Å inwards. At a charge of −1, with one unpaired electron and 55% of the atoms' spin on one Te, its nearest Se (at first 2.46 Å away) moves about 0.05 Å inwards, and its 3 nearest Te (at first 2.63 Å away) move by up to 0.3 Å inwards. At a charge of 0, its nearest Se (at first 2.46 Å away) moves by under 0.05 Å on average, and its 3 nearest Te (at first 2.63 Å away) move by 0.1 to 0.6 Å inwards, and two Te have formed a bond of 3.09 Å. At a charge of +2, one Te atom nearby moves 2.0 Å towards the site, and then has 2 Te at 2.82 Å and 1 Mg at 3.18 Å.", "At a charge of 0, DD-RSH-CAM leaves a force of 0.7 eV/Å, net of any in the perfect cell, on an atom, so that state might gain up to some tenths of an eV by relaxing. With self-interaction taken out, the study in r²SCAN traps a hole 1.14 eV from the valence-band top, at a charge of −1. Methods can differ by half an eV or more on such a carrier, even on one structure."], "on_the_method": {"known_error": "This sort of defect wasn't checked systematically, but donors' levels deeper than 0.1 eV were 0.4 eV from measured ones on average, and anion vacancies' 0.2 eV."}}, "run_times": {"this_property": ["Our DFT code, r²SCAN DFPT permittivity and Born charges with their ground state (4 atoms, 196 k-points, further k-points of its own for the field's response): 57 s on 4 vCPUs (Intel Xeon Platinum 8488C).", "Our DFT code, RPA@r²SCAN dielectric matrix at one q-point with its ground state (4 atoms, 4 k-points, 980 empty bands, 150 eV screening cutoff): 8 s on 16 vCPUs (AMD EPYC).", "Our DFT code, DD-RSH-CAM single point (4 atoms, 108 k-points): 17 s on 16 vCPUs (Intel Xeon 6975P-C).", "Our DFT code, r²SCAN single point, 2 runs (4 atoms): 8 s (108 k-points) and 24 s (392 k-points) on 4 vCPUs.", "Our DFT code, r²SCAN single point with band energies, 2 runs (4 atoms, 108 k-points): 4 s (bands at 3 k-points) and 12 s (bands at 68 k-points) on 4 vCPUs (Intel Xeon).", "Our DFT code, HSE06 single point (4 atoms, 108 k-points): 14 s on 16 vCPUs (AMD EPYC).", "Our DFT code, r²SCAN single point with band energies (4 atoms, 196 k-points, bands at 4 k-points): 7 s on 4 vCPUs (AMD EPYC).", "Our DFT code, r²SCAN DFPT Γ-point phonons, permittivity and Born charges with their ground state (4 atoms, 196 k-points, further k-points of its own for the field's response): 57 s on 4 vCPUs (AMD EPYC).", "pydefect, finite-size charge corrections, 41 runs: 2 to 4 s each on 4 vCPUs, summing to 1.9 min.", "Its runs, timed or not, include those on the perfect crystal, and the semilocal search for the defect's structures."]}}